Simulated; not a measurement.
{"formula": "Na2In2GeS6", "space_group": "Cc", "property": "the gap in a hybrid made for molecules, with unscreened exchange at long range", "method": {"name": "a long-range corrected hybrid, starting from the crystal as relaxed in r²SCAN+rVV10", "program": "dft", "settings": {"hybrid": "CAM-B3LYP"}, "run_in": "CAM-B3LYP", "as_run": ["The DFT code calculated the crystal as relaxed in r²SCAN+rVV10, with no atom moved, in CAM-B3LYP, which has 19% exact exchange at short range and 65% at long range, with parameters fitted to molecules."], "in_general": "CAM-B3LYP (Yanai et al., 2004) and LC-ωPBE (Vydrov and Scuseria, 2006) lack a crystal's screening. Spin–orbit coupling and zero-point motion are left out. Allowing for those, in our tests CAM-B3LYP's gaps were 1 to 3 eV too wide in semiconductors and main-group oxides, and LC-ωPBE's 4 to 5, reaching 5 and 7 with partly filled d shells. CAM-B3LYP was within about 1 eV in alkali halides and alkaline-earth fluorides. The DFT code gives the levels and the moments. Our own scripts find the band edges, taking levels between the k-mesh's points from a like hybrid of shorter range."}, "notes": ["The DFT code calculated the crystal as relaxed in r²SCAN+rVV10, with no atom moved, in CAM-B3LYP, which has 19% exact exchange at short range and 65% at long range, with parameters fitted to molecules."], "values": {"band_gap_by_CAM-B3LYP_in_eV": 6.1}, "structure": {"cell": {"a": 12.164, "b": 7.771, "c": 12.294, "beta": 109.05}, "sites": [["Na", "4a", 0, 0.0754, 0], ["Na", "4a", 0.2203, 0.3023, 0.6684], ["In", "4a", 0.0396, 0.4184, 0.3131], ["In", "4a", 0.3543, 0.0649, 0.0073], ["Ge", "4a", 0.2927, 0.2241, 0.2538], ["S", "4a", 0.02, 0.2758, 0.4832], ["S", "4a", 0.2156, 0.0022, 0.8099], ["S", "4a", 0.2173, 0.2526, 0.0655], ["S", "4a", 0.251, 0.4558, 0.3399], ["S", "4a", 0.4169, 0.1965, 0.626], ["S", "4a", 0.4843, 0.2294, 0.3021]], "relaxed_in": "r²SCAN+rVV10", "starting_structure": "a measured one from the Crystallography Open Database"}, "notes_on_the_results": {"notes": ["Band gap (CAM-B3LYP): 6.10 eV, direct, at Γ. r²SCAN+rVV10's own gap is 2.71 eV, and direct."]}, "run_times": {"this_calculation": ["CAM-B3LYP single point (22 atoms, 24 k-points): 5.0 min on 32 vCPUs (Intel Xeon).", "The DFT code, double-range-separated hybrid single point with band energies (22 atoms, 24 k-points, bands at 2 k-points): 2.5 min on 32 vCPUs (AMD EPYC).", "Together these used 4.0 vCPU-hours."]}}